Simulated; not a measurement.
{"series": "Core levels of the products of the adsorption of the hydrides of Si, P, S and Cl on hydroxylated wurtzite ZnO(0001), with 5.6 bridging OH per nm²", "what_changes": "the element", "about": "These values are gathered from the members' own records, and the series may have further members that aren't given here. A pair of members is compared in the methods that have both. The methods disagree on it if two put it in opposite orders, each by more than any stated margin, and it's otherwise too close to tell if one is within that margin. Signs are counted likewise. A percentage is null where the mean size is within the margin. Agreement between methods doesn't show that they're right.", "quantities": [{"quantity": "shift of the named atom's line from the free molecule's, in eV", "methods_and_checks": ["Plane-wave PAW DFT in VASP 6.6.1, as the difference of total energies with and without a core hole, corrected on a surface for the hole's periodic images. Each functional takes the same structure, which r²SCAN+rVV10 in our DFT code relaxed, mostly from a learned potential's proposal. Each element's binding energies are tied to one measured line, so the functionals' agreement on their size shows little, and it's their changes between members that test them. The runs have a frozen core, and on our test molecules r²SCAN's 2p shifts of Al, Si, P and S were on average 6 to 7% larger than all-electron PySCF's, by up to 0.6 eV, and some metals' were off by as large a share or more. A small shift whose initial- and final-state parts nearly cancel can be off by a larger one. A member with unlike atoms of an element gives the sort that its note names. Unless the quantity names an element, that atom can be of another element from one member to the next, as the one that binds comes first. Outside metals each face has its own zero, its vacuum level, so a change of binding energy between faces includes that of their potentials, and spectra wouldn't show it as it stands. Members can differ in their site and coverage, and their own records have the known errors."], "members": [{"member": "SiH4", "note": "2p3/2 of Si in SiH3, bonded to 3 H, and to O of the surface; counted from free SiH4's Si bonded to 4 H; its own record has a doubt; its sort is unchecked against measurements", "r²SCAN": -3.22, "HSE06": -3.24, "PBEsol": -3.24}, {"member": "H2S", "note": "2p3/2 of S in SH, bonded to H, and to Zn of the surface; counted from free H2S's S bonded to 2 H; its own record has a doubt; its sort is unchecked against measurements", "r²SCAN": -4.9, "HSE06": -4.9, "PBEsol": -4.83}, {"member": "HCl", "note": "2p3/2 of Cl, bonded to 2 Zn of the surface; counted from free HCl's Cl bonded to H; its own record has a doubt; its sort is unchecked against measurements", "r²SCAN": -5.5, "HSE06": -5.52, "PBEsol": -5.47}], "agreement": {"margin": 0.1, "all methods": {"on_each_member's_sign": {"agree": 3, "disagree": 0}, "on_each_pair's_order": {"agree": 3, "disagree": 0}}, "HSE06 against r²SCAN": {"on_each_member's_sign": {"agree": 3, "disagree": 0}, "on_each_pair's_order": {"agree": 3, "disagree": 0}, "mean_difference": -0.0133, "mean_absolute_difference_as_percent_of_the_mean_size": 0.3, "mean_absolute_difference_in_changes_between_members_as_percent_of_their_mean_size": 0.9}, "PBEsol against r²SCAN": {"on_each_member's_sign": {"agree": 3, "disagree": 0}, "on_each_pair's_order": {"agree": 3, "disagree": 0}, "mean_difference": 0.0267, "mean_absolute_difference_as_percent_of_the_mean_size": 0.9, "mean_absolute_difference_in_changes_between_members_as_percent_of_their_mean_size": 3.9}}}, {"quantity": "shift from the substrate's own line, of a surface atom that the species has changed, in eV", "methods_and_checks": ["Plane-wave PAW DFT in VASP 6.6.1, as the difference of total energies with and without a core hole, corrected on a surface for the hole's periodic images. Each functional takes the same structure, which r²SCAN+rVV10 in our DFT code relaxed, mostly from a learned potential's proposal. Each element's binding energies are tied to one measured line, so the functionals' agreement on their size shows little, and it's their changes between members that test them. The runs have a frozen core, and on our test molecules r²SCAN's 2p shifts of Al, Si, P and S were on average 6 to 7% larger than all-electron PySCF's, by up to 0.6 eV, and some metals' were off by as large a share or more. A small shift whose initial- and final-state parts nearly cancel can be off by a larger one. A member with unlike atoms of an element gives the sort that its note names. Unless the quantity names an element, that atom can be of another element from one member to the next, as the one that binds comes first. Outside metals each face has its own zero, its vacuum level, so a change of binding energy between faces includes that of their potentials, and spectra wouldn't show it as it stands. Members can differ in their site and coverage, and their own records have the known errors."], "members": [{"member": "SiH4", "note": "1s of surface O bonded to Zn, and to Si of the species; its own record has a doubt; its sort is unchecked against measurements. Its polar slab has a field that, by a PBEsol test of one ending, lowers the top's lines against the substrate's own by roughly 0.2 eV, which can be most of a shift.", "r²SCAN": 0.23, "HSE06": 0.26, "PBEsol": 0.16}, {"member": "H2S", "note": "2p3/2 of surface Zn bonded to 3 O, and to S of the species; its own record has a doubt; its sort is unchecked against measurements. Its polar slab has a field that, by a PBEsol test of one ending, lowers the top's lines against the substrate's own by roughly 0.2 eV, which can be most of a shift.", "r²SCAN": 0.39, "HSE06": 0.45, "PBEsol": 0.35}, {"member": "HCl", "note": "2p3/2 of surface Zn bonded to 3 O, and to Cl of the species; its own record has a doubt; its sort is unchecked against measurements. Its polar slab has a field that, by a PBEsol test of one ending, lowers the top's lines against the substrate's own by roughly 0.2 eV, which can be most of a shift.", "r²SCAN": 0.51, "HSE06": 0.58, "PBEsol": 0.45}], "agreement": {"margin": 0.1, "all methods": {"on_each_member's_sign": {"agree": 3, "disagree": 0}, "on_each_pair's_order": {"agree": 2, "disagree": 0, "too_close_to_tell": 1}}, "HSE06 against r²SCAN": {"on_each_member's_sign": {"agree": 3, "disagree": 0}, "on_each_pair's_order": {"agree": 3, "disagree": 0}, "mean_difference": 0.0533, "mean_absolute_difference_as_percent_of_the_mean_size": 14.2, "mean_absolute_difference_in_changes_between_members_as_percent_of_their_mean_size": 14.3}, "PBEsol against r²SCAN": {"on_each_member's_sign": {"agree": 3, "disagree": 0}, "on_each_pair's_order": {"agree": 2, "disagree": 0, "too_close_to_tell": 1}, "mean_difference": -0.0567, "mean_absolute_difference_as_percent_of_the_mean_size": 15.0, "mean_absolute_difference_in_changes_between_members_as_percent_of_their_mean_size": 10.7}}}]}